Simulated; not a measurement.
{"material": "amorphous SiO₂/largely crystalline HfO₂ with an oxide layer of 75% Ga and 25% Pr", "family": "dipole layers between amorphous silica and largely crystalline hafnia", "design": {"dopant": "Ga", "codopant": "Pr", "share": 25}, "added_cations_1e14_per_cm2": {"Ga": 5.44, "Pr": 1.81}, "method": "Learned potentials made this structure. NEP89 quenched the two films, and PET-MAD relaxed them, and then, with every mass set to 25 u, melted the middle of the stack at 5000 K, held it at 3200 K for 4.5 ps, cooled it to 1400 K in 9 ps and then to 100 K, and relaxed it. r²SCAN in our DFT code at 500 eV (PAW, Γ point, dipole correction) then relaxed it for up to 12 steps, towards 0.12 eV/Å. Atoms tagged 0 stayed where the potentials put them, and those tagged 2 moved as one body. The undoped stacks' and crystalline oxides' values were calculated beforehand in our DFT code, with the same PAW files. A threshold shift is the vacuum step of a blank, which is the same stack with a layer of HfO₂, less this stack's. The learned potential is poor for open 4f shells, so it melted La in place of Pr, and only the DFT relaxation tells the two apart. There Pr is trivalent, with its 4f electrons held in the core, so their levels are left out of the gap.", "check_against_measurements": "This method missed its check: for six elements, differences between mean shifts were 0.32 V off, where 0.25 was allowed and predicting no change gives 0.44. That supports a large change's direction, and not its size. The other quantities are unchecked. No measured shift was compared for Ga. No measured shift was compared for Pr.", "limits": "There is no silicon channel, gate metal or fixed charge, and the layer was put at the interface by hand. The potentials have no explicit long-range electrostatics. PET-MAD's energies favour large dipoles more than r²SCAN's do, so it probably exaggerates differences between layers. The slab's free faces can set its gap. The melt's height is fixed by an assumed volume for each oxide, which the added thickness mostly repeats.", "note": "This is one small glass. Its step scatters from glass to glass by 0.6 to 1.2 V, depending on the layer, so only the mean of many is a prediction. A state's shares are as our DFT code divides it among the atoms, and another division would give other shares.", "caution": "Some of these results are doubtful; see the notes after them.", "zero_of_the_shifts": "The blank only adds HfO₂ to HfO₂, which should shift nothing, yet its vacuum step lies 0.26 ± 0.05 V from that of the stack with no layer, for an unknown cause. So the zero of these shifts is unsure by about that much, and those from the blank were mostly more negative than the measured ones. This layer's mean shift is negative from the blank and positive from the stack with no layer, so the calculation doesn't show which way it moves a threshold.", "threshold_shift_of_all_cells_V": {"mean": -0.034, "standard_error": 0.068, "cells": 127, "mean_from_the_stack_with_no_layer": 0.227}, "r2SCAN": {"vacuum_step_hafnia_less_silica_eV": -1.694, "slab_gap_eV": 2.257, "highest_filled_state_shares": {"Si": 0.01, "O": 0.48, "Hf": 0.02, "Ga": 0.46, "Pr": 0.03}, "lowest_empty_state_shares": {"Si": 0.0, "O": 0.39, "Hf": 0.61, "Ga": 0.0, "Pr": 0.0}, "threshold_shift_V": 0.732, "largest_force_left_eV_per_angstrom": 0.843, "dopants": {"Ga": {"effective_coordination_number": 4.01, "oxygen_bond_angstrom": 1.962, "share_of_its_oxygens_on_Si": 0.32, "share_of_its_oxygens_on_Hf": 0.59}, "Pr": {"effective_coordination_number": 4.16, "oxygen_bond_angstrom": 2.366, "share_of_its_oxygens_on_Si": 0.2, "share_of_its_oxygens_on_Hf": 0.6}}, "Si_O_Si_bridges": 43, "oxygens_on_one_Si": 10, "O_O_bonds": 1}, "structure_from_the_learned_potentials": {"cell_angstrom": [10.5, 10.5, 29.0], "elements": "Si O Si O O Si Si O Si O O O O Si O Si O O O O Si O Si O O Si Si Si O O O O Si O O Si O O O Si O O O Si O Si O O O O O O O Si Si O O O O O O O Si Si Si O Si O O Si O O Hf Hf Hf Hf Hf O O O Hf Hf O Hf Hf O O O O O O Hf O O O O O O Hf Hf O Hf O O O O O O Hf O O O Hf O Hf O Hf Hf O O O O O Hf O Hf O O O O O Hf Hf O Hf Hf O O O O O O O O O O O O Ga O O Ga Ga Ga O O Pr O Pr Ga O O Ga O", "tags": "11110010100100000000010111100001010100101010001010110011000111111111001122212222211122112112121211111212111212122212112122121212122112212111212211111111111111111111", "positions_angstrom": [[6.908, 4.747, 9.143], [4.534, 2.715, 12.084], [8.539, 1.315, 12.068], [7.598, 0.368, 13.014], [0.617, 8.298, 5.861], [5.634, 7.336, 8.542], [5.079, 4.139, 11.532], [6.863, 6.361, 8.991], [0.77, 7.408, 13.779], [8.092, 10.269, 7.938], [0.619, 5.64, 5.997], [4.84, 7.822, 9.833], [3.835, 1.949, 5.371], [0.667, 4.243, 6.827], [4.625, 6.351, 7.716], [8.202, 0.136, 6.343], [4.425, 3.103, 7.612], [7.179, 9.641, 5.531], [0.771, 4.534, 8.425], [8.822, 2.155, 8.572], [4.677, 1.736, 8.451], [5.553, 4.165, 9.946], [8.435, 2.931, 7.205], [1.448, 1.239, 10.916], [3.928, 5.198, 11.931], [2.731, 6.23, 11.751], [3.672, 2.13, 13.388], [1.352, 7.004, 6.457], [7.817, 1.752, 6.22], [5.42, 7.312, 5.37], [9.778, 3.491, 6.505], [1.716, 8.544, 14.37], [3.579, 0.453, 6.014], [3.787, 8.41, 16.475], [2.006, 3.444, 6.394], [4.147, 8.745, 10.953], [9.753, 10.49, 5.863], [1.272, 7.04, 8.091], [3.252, 7.743, 11.908], [5.799, 8.831, 5.936], [5.34, 9.419, 11.781], [2.869, 7.014, 5.908], [10.086, 1.249, 12.654], [7.788, 0.97, 8.986], [6.238, 1.427, 8.775], [0.658, 9.84, 6.359], [8.082, 4.445, 10.23], [2.009, 0.063, 5.804], [10.038, 6.537, 10.103], [0.725, 9.852, 7.968], [8.177, 0.743, 10.58], [3.054, 9.723, 10.266], [3.978, 0.544, 7.592], [3.627, 3.347, 6.217], [9.35, 7.016, 11.499], [1.413, 0.587, 8.43], [5.976, 8.555, 7.529], [4.214, 4.76, 5.618], [7.401, 4.099, 7.728], [9.03, 5.529, 12.385], [10.39, 7.826, 12.468], [3.629, 1.709, 9.695], [7.933, 4.368, 11.821], [0.845, 5.978, 9.238], [2.411, 0.622, 9.781], [1.628, 6.066, 13.058], [0.904, 2.14, 12.101], [8.007, 7.876, 11.406], [4.566, 9.791, 5.453], [4.319, 6.324, 6.113], [8.194, 2.872, 12.347], [2.003, 5.906, 10.37], [6.944, 4.303, 22.099], [9.532, 2.55, 23.197], [4.281, 9.552, 23.19], [5.328, 6.031, 19.531], [9.534, 9.55, 23.195], [8.385, 0.803, 23.623], [5.535, 6.051, 21.614], [2.814, 6.052, 21.81], [1.698, 4.303, 22.101], [8.026, 7.817, 18.382], [5.408, 6.484, 15.134], [10.479, 2.676, 19.518], [9.531, 6.049, 23.197], [5.576, 4.306, 23.574], [7.039, 8.756, 14.213], [1.406, 4.203, 19.889], [0.325, 7.805, 23.563], [10.319, 6.538, 14.768], [5.268, 10.116, 15.383], [1.698, 7.803, 22.094], [6.744, 6.09, 18.124], [8.384, 4.303, 23.625], [4.216, 7.909, 19.405], [0.324, 4.298, 23.571], [9.519, 7.724, 19.758], [3.482, 2.822, 18.058], [2.791, 7.606, 18.04], [2.411, 1.024, 18.042], [4.119, 0.613, 19.161], [6.947, 7.798, 22.095], [6.473, 9.216, 17.803], [2.811, 2.555, 21.813], [6.706, 0.812, 19.652], [7.949, 7.657, 16.332], [6.666, 4.273, 19.968], [0.286, 2.545, 21.615], [5.172, 2.64, 19.415], [8.066, 6.049, 21.803], [6.708, 7.853, 20.0], [5.532, 2.561, 21.614], [6.948, 0.803, 22.095], [2.811, 9.553, 21.802], [0.27, 9.37, 19.52], [5.574, 0.804, 23.562], [5.961, 8.143, 15.87], [5.425, 9.579, 19.503], [8.385, 7.796, 23.623], [9.088, 9.824, 18.433], [8.06, 2.554, 21.809], [3.134, 7.806, 23.62], [9.384, 4.376, 19.686], [4.282, 2.554, 23.2], [9.331, 6.091, 17.83], [1.695, 0.802, 22.096], [6.235, 3.069, 17.788], [3.134, 0.801, 23.621], [1.513, 7.708, 19.921], [0.283, 9.554, 21.61], [5.575, 7.803, 23.566], [3.211, 9.845, 15.001], [7.884, 4.282, 18.241], [3.134, 4.306, 23.63], [4.283, 6.053, 23.199], [0.141, 6.017, 19.468], [5.534, 9.548, 21.607], [2.207, 0.671, 16.055], [3.658, 0.508, 13.462], [4.16, 4.366, 19.93], [0.29, 6.048, 21.616], [8.827, 2.288, 18.324], [0.325, 0.798, 23.569], [8.057, 9.55, 21.813], [10.392, 3.766, 14.754], [4.256, 2.891, 14.667], [1.708, 9.453, 18.076], [7.999, 0.837, 16.099], [6.971, 8.996, 12.394], [1.57, 5.944, 17.993], [6.424, 4.685, 12.329], [8.944, 6.116, 15.95], [2.806, 4.508, 18.587], [0.206, 4.672, 13.26], [7.937, 4.572, 16.153], [4.053, 5.815, 17.837], [5.356, 4.428, 15.904], [0.902, 2.379, 17.744], [10.318, 1.898, 15.695], [6.965, 0.093, 14.792], [0.412, 3.639, 11.76], [1.125, 0.836, 19.832], [7.845, 0.685, 18.028], [2.014, 2.377, 13.275]]}, "structure_after_r2SCAN": {"cell_angstrom": [10.5, 10.5, 29.0], "elements": "Si O Si O O Si Si O Si O O O O Si O Si O O O O Si O Si O O Si Si Si O O O O Si O O Si O O O Si O O O Si O Si O O O O O O O Si Si O O O O O O O Si Si Si O Si O O Si O O Hf Hf Hf Hf Hf O O O Hf Hf O Hf Hf O O O O O O Hf O O O O O O Hf Hf O Hf O O O O O O Hf O O O Hf O Hf O Hf Hf O O O O O Hf O Hf O O O O O Hf Hf O Hf Hf O O O O O O O O O O O O Ga O O Ga Ga Ga O O Pr O Pr Ga O O Ga O", "tags": "11110010100100000000010111100001010100101010001010110011000111111111001122212222211122112112121211111212111212122212112122121212122112212111212211111111111111111111", "positions_angstrom": [[6.934, 4.743, 9.154], [4.589, 2.627, 12.028], [8.646, 1.134, 12.02], [7.93, 0.061, 12.932], [0.617, 8.298, 5.861], [5.634, 7.336, 8.542], [5.141, 4.057, 11.515], [6.863, 6.361, 8.991], [0.886, 7.25, 13.68], [8.092, 10.269, 7.938], [0.619, 5.64, 5.997], [4.762, 7.777, 9.777], [3.835, 1.949, 5.371], [0.667, 4.243, 6.827], [4.625, 6.351, 7.716], [8.202, 0.136, 6.343], [4.425, 3.103, 7.612], [7.179, 9.641, 5.531], [0.771, 4.534, 8.425], [8.822, 2.155, 8.572], [4.677, 1.736, 8.451], [5.599, 4.115, 9.922], [8.435, 2.931, 7.205], [1.332, 1.24, 10.709], [4.039, 5.173, 11.85], [2.868, 6.236, 11.692], [3.787, 1.984, 13.346], [1.352, 7.004, 6.457], [7.817, 1.752, 6.22], [5.42, 7.312, 5.37], [9.778, 3.491, 6.505], [1.722, 8.41, 14.328], [3.579, 0.453, 6.014], [3.927, 7.7, 15.99], [2.006, 3.444, 6.394], [4.196, 8.782, 10.896], [9.753, 10.49, 5.863], [1.272, 7.04, 8.091], [3.402, 7.756, 11.925], [5.799, 8.831, 5.936], [5.467, 9.537, 11.475], [2.869, 7.014, 5.908], [10.202, 1.165, 12.603], [7.788, 0.97, 8.986], [6.238, 1.427, 8.775], [0.658, 9.84, 6.359], [8.117, 4.419, 10.21], [2.009, 0.063, 5.804], [10.058, 6.462, 10.112], [0.725, 9.852, 7.968], [8.244, 0.659, 10.506], [3.021, 9.702, 10.24], [3.978, 0.544, 7.592], [3.627, 3.347, 6.217], [9.335, 6.882, 11.526], [1.461, 0.554, 8.316], [5.976, 8.555, 7.529], [4.214, 4.76, 5.618], [7.401, 4.099, 7.728], [9.077, 5.379, 12.373], [10.417, 7.683, 12.448], [3.614, 1.697, 9.673], [8.009, 4.229, 11.802], [0.877, 5.972, 9.254], [2.409, 0.594, 9.722], [1.801, 5.998, 12.963], [0.979, 2.06, 12.027], [7.974, 7.713, 11.503], [4.566, 9.791, 5.453], [4.319, 6.324, 6.113], [8.285, 2.711, 12.227], [2.103, 5.966, 10.311], [7.342, 3.829, 21.891], [9.93, 2.076, 22.99], [4.679, 9.078, 22.982], [5.737, 5.59, 19.313], [9.932, 9.075, 22.987], [8.783, 0.329, 23.415], [5.933, 5.577, 21.406], [3.212, 5.578, 21.602], [2.096, 3.829, 21.894], [8.436, 7.415, 18.19], [5.996, 6.117, 15.119], [10.87, 2.216, 19.321], [9.929, 5.574, 22.989], [5.973, 3.831, 23.366], [6.439, 8.807, 14.064], [1.819, 3.752, 19.709], [0.723, 7.331, 23.356], [10.521, 6.172, 14.591], [5.085, 9.958, 16.035], [2.096, 7.329, 21.886], [7.21, 5.656, 18.017], [8.782, 3.829, 23.418], [4.659, 7.476, 19.02], [0.722, 3.824, 23.363], [9.945, 7.269, 19.57], [3.826, 2.349, 17.902], [3.201, 7.103, 17.695], [2.783, 0.578, 17.801], [4.496, 0.196, 19.046], [7.345, 7.324, 21.887], [6.936, 8.854, 17.69], [3.209, 2.081, 21.606], [7.091, 0.352, 19.593], [8.274, 7.346, 16.117], [7.069, 3.823, 19.805], [0.684, 2.071, 21.408], [5.53, 2.154, 19.23], [8.463, 5.575, 21.596], [7.106, 7.411, 19.826], [5.93, 2.087, 21.406], [7.346, 0.329, 21.888], [3.209, 9.079, 21.594], [0.734, 8.897, 19.317], [5.972, 0.33, 23.354], [6.215, 7.924, 15.735], [5.808, 9.177, 19.292], [8.783, 7.321, 23.415], [9.524, 9.386, 18.349], [8.458, 2.08, 21.601], [3.532, 7.332, 23.413], [9.821, 3.971, 19.433], [4.68, 2.08, 22.992], [9.762, 5.752, 17.586], [2.093, 0.328, 21.888], [6.574, 2.653, 17.638], [3.532, 0.327, 23.413], [1.944, 7.216, 19.73], [0.681, 9.08, 21.402], [5.973, 7.329, 23.359], [3.497, 9.538, 14.86], [8.255, 3.8, 18.067], [3.532, 3.832, 23.423], [4.681, 5.579, 22.992], [0.546, 5.579, 19.217], [5.932, 9.074, 21.399], [2.368, 0.274, 15.869], [4.043, 0.377, 13.485], [4.556, 3.916, 19.755], [0.688, 5.574, 21.409], [9.117, 1.843, 18.43], [0.723, 0.324, 23.362], [8.455, 9.076, 21.605], [10.557, 3.42, 14.698], [4.088, 2.941, 14.58], [2.173, 8.97, 17.882], [8.505, 0.503, 16.102], [6.988, 9.04, 12.367], [1.987, 5.44, 17.756], [6.499, 4.508, 12.334], [9.149, 5.734, 15.788], [3.21, 4.042, 18.39], [0.373, 4.535, 13.364], [8.234, 4.164, 16.032], [4.494, 5.288, 17.627], [5.754, 4.017, 15.705], [1.185, 1.851, 17.57], [10.656, 1.349, 15.373], [6.582, 0.741, 14.954], [0.606, 3.609, 11.798], [1.564, 0.364, 19.661], [8.277, 0.237, 17.88], [2.13, 1.978, 13.148]]}, "notes_on_the_results": {"known_limit": "Where our DFT code holds a lanthanide's 4f shell in the core, it uses pslibrary's PAW files with an added f projector. That projector was set by agreement with VASP, so a repeat in VASP isn't wholly independent. "}, "run_times": ["melt and quench of 2 cells with the learned potential PET-MAD, 64 runs (164 atoms): 2,189 to 5,315 s each on 4 vCPUs (AMD EPYC, Intel Xeon).", "r²SCAN relaxation in our DFT code, 127 runs (164 atoms): 112 to 1,288 s each on 16 vCPUs (AMD EPYC, Intel Xeon).", "HSE06 single point in our DFT code, 4 runs (164 atoms): 423 to 804 s each on 16 vCPUs (AMD EPYC, Intel Xeon).", "r²SCAN relaxation in our DFT code (164 atoms): 599 s on 16 vCPUs (AMD EPYC)."]}